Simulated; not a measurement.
{"formula": "Ag2CuTaTe4", "space_group": "P-42m", "property": "effective masses", "method": {"name": "r²SCAN+rVV10 without spin–orbit coupling or phonons, as the bare bands' conductivity masses, averaged over each edge's carriers at 300 K", "program": "The DFT code and BoltzTraP2 26.3.1", "known_error": "In our tests against HSE06 with spin–orbit coupling, r²SCAN's mean masses were 8% off for the electrons of 12 semiconductors and 13% off for the holes of nine, which were mostly too light."}, "notes": ["A carrier's mass is the harmonic mean over directions.", "The distance to the next band is the least at one k-point, among the states within 0.1 eV of the edge.", "Spin–orbit coupling on its heavy atoms can change the masses markedly.", "The remaining notes are on the crystal's structure and ground state.", "r²SCAN+rVV10 puts Cu's and Ag's filled d levels too high, so such a compound's gap is typically 0.6 to 1.1 eV too narrow, and can close."], "structure": {"cell": {"a": 6.309, "c": 5.967}, "sites": [["Ag", "2e", 0.5, 0, 0], ["Cu", "1b", 0.5, 0.5, 0.5], ["Ta", "1d", 0.5, 0.5, 0], ["Te", "4n", 0.2587, 0.2587, 0.2683]], "relaxed_in": "r²SCAN+rVV10", "starting_structure": "a calculated one, made by putting other elements into a structure from the Materials Project or the Crystallography Open Database and relaxing it with the learned potential PET-OMat"}, "values": {"electron_mass_mₑ": 1.1, "electron_masses_by_direction_mₑ": {"in the ab plane": 1.2, "along c": 0.84}, "electron_density_of_states_mass_mₑ": 1.7, "effective_density_of_conduction_states_at_300_K_per_cm3": 5.8e+19, "conduction_bottom_at": "X", "distance_to_the_next_conduction_band_eV": 0.35, "hole_mass_mₑ": 0.59, "hole_masses_by_direction_mₑ": {"in the ab plane": 0.43, "along c": 2.3}, "hole_density_of_states_mass_mₑ": 0.74, "effective_density_of_valence_states_at_300_K_per_cm3": 1.6e+19, "valence_top_at": "A", "distance_to_the_next_valence_band_eV": 0.05}, "ground_state": {"method": "r²SCAN+rVV10", "program": "dft", "energy_above_hull_meV_per_atom": 0, "magnetic_order": "none"}, "run_times": {"this_property": ["r²SCAN+rVV10 single point with band energies, 2 runs (8 atoms, 36 k-points): 20 s (bands at 36 k-points) and 28 s (bands at 43 k-points) on 4 vCPUs (AMD EPYC).", "r²SCAN+rVV10 single point with band energies, 4 runs (8 atoms, 36 k-points): from 21 s (bands at 203 k-points) to 42 s (bands at 320 k-points) on 16 vCPUs (AMD EPYC), summing to 1.9 min.", "BoltzTraP2, band interpolation and Boltzmann transport (8 atoms, 6 bands, 486 irreducible k-points): 12 s on 4 vCPUs (Intel Xeon).", "Together these used 34 vCPU-minutes."]}}